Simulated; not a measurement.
{"formula": "Nd2CuO4", "space_group": "I4/mmm", "property": "the electronic and static permittivities, Born charges and optical vibrations at Γ", "method": {"name": "the dielectric response, starting from the crystal as relaxed in r²SCANh", "program": "our DFT code", "run_in": "PBEsol+U", "as_run": ["Perturbation theory here doesn't take r²SCANh with spin, so the crystal was relaxed again in PBEsol+U, with a U of 7 eV on Cu. Its cell is then 1.0% smaller, and its gap on the k-mesh is 0.31 eV."], "in_general": "Perturbation theory gives the electronic permittivity and Born charges, without dispersion corrections. Where it can't take the ground state's functional, the crystal is relaxed in another. Harmonic vibrations give the ions' part. Against measurements, r²SCAN's electronic permittivity was typically 5% off (HSE06's 2%), at worst 31% high or 66% low, and the top frequency 3%. Across 120 crystals, r²SCAN's static permittivity was typically 4% off below 20, and 21% above. Our DFT code gives the electrons' response and force constants. A repeat uses VASP. Our own scripts take slopes where VASP gives only forces or Berry phases, impose symmetry and sum rules, find the modes, and apply Gonze and Lee's formulas.", "caveats": ["In our tests on other crystals, without a U, PBEsol's electronic permittivity was typically 10% above measurement, and more at narrow gaps.", "Our PAW files hold the 4f electrons of Nd in the core, as those of a trivalent ion, so its 4f moments and levels are left out unless a method treats that shell by name."]}, "notes": ["Our DFT code calculated the response to a field and the vibrations at Γ by perturbation theory in PBEsol+U, for the relaxed crystal, in its magnetic order and averaged over that order's domains."], "values": {"electronic_permittivity": 6.93, "static_permittivity": 19.1, "refractive_index": 2.632, "birefringence": 0.705, "lowest_optical_vibration_at_Γ_in_cm⁻¹": 122, "highest_vibration_at_Γ_without_the_longitudinal_shift_in_cm⁻¹": 506, "highest_vibration_at_Γ_with_the_longitudinal_shift_in_cm⁻¹": 577}, "structure": {"cell": {"a": 3.945, "c": 12.232}, "sites": [["Nd", "4e", 0, 0, 0.3512], ["Cu", "2a", 0, 0, 0], ["O", "4c", 0, 0.5, 0], ["O", "4d", 0, 0.5, 0.25]], "relaxed_in": "r²SCANh", "starting_structure": "a measured one from the Crystallography Open Database"}, "notes_on_the_results": {"notes": ["Perturbation theory here doesn't take r²SCANh with spin, so the crystal was relaxed again in PBEsol+U, with a U of 7 eV on Cu. Its cell is then 1.0% smaller, and its gap on the k-mesh is 0.31 eV. In our tests on other crystals, without a U, PBEsol's electronic permittivity was typically 10% above measurement, and more at narrow gaps.", "Electronic permittivity ε∞, with the ions held: 8.10 in the plane of a and b and 4.58 along c, with a mean of 6.93. Well below the gap and above the vibrations, the mean gives a refractive index of 2.632, and the birefringence is 0.705, with the lower index for a field along c.", "Born charges in e, as means over directions: Nd +3.99, Cu +2.06 (principal values +0.62, +2.79 and +2.79), O1 −2.39 (principal values −3.23, −2.03 and −1.92), O2 −2.63 (principal values −2.82, −2.82 and −2.23).", "Static permittivity, with the ions free and the cell held: 21.6 in the plane of a and b and 14.1 along c, with a mean of 19.1. Of the 12.2 that the ions add to the mean, 4.07 comes from the vibration at 268 cm⁻¹ (kinetic energy 81% O and 18% Cu), 2.72 from that at 258 cm⁻¹ (85% O) and 2.42 from that at 122 cm⁻¹ (52% Cu, 27% O and 22% Nd). The polar vibrations' mean frequency, weighted by what each adds and taken over inverse squares, is 203 cm⁻¹.", "Optical vibrations at Γ, without the longitudinal shift, in cm⁻¹: 122* (×2), 122 (×2), 129*, 227, 258*, 261, 268* (×2), 350, 364* (×2), 503*, 503* (×2), 506 (×2). Those marked * are infrared-active. The lowest one's kinetic energy is 52% Cu, 27% O and 22% Nd, and the highest one's 99% O. With the field that a long polar wave brings, the highest frequency in any direction is 577 cm⁻¹, and that vibration's kinetic energy is 85% O and 11% Cu."]}, "run_times": {"this_calculation": ["Our DFT code, PBEsol+U single point, 6 runs (14 atoms, spin-polarised): from 7 s (48 k-points) to 23 s (256 k-points) on 4 vCPUs (AMD EPYC), summing to 70 s.", "Our DFT code, PBEsol+U search for the lowest filling of the orbitals, 2 runs (14 atoms, 3×3×3 k-mesh, spin-polarised, light settings): 5 to 7 s each on 4 vCPUs (AMD EPYC).", "Our DFT code, PBEsol+U relaxation (14 atoms, 120 k-points, spin-polarised, 6 steps): 56 s on 16 vCPUs (Intel Xeon).", "Our DFT code, PBEsol+U single point with band energies, 3 runs (14 atoms, 200 k-points, spin-polarised): from 6 s (bands at 33 k-points) to 10 s (bands at 44 k-points) on 16 vCPUs, summing to 25 s.", "Our DFT code, PBEsol+U DFPT Γ-point phonons, permittivity and Born charges with their ground state (14 atoms, 200 k-points, 800-point k-mesh for the field's response in a reduced basis, spin-polarised): 16 min on 16 vCPUs (Intel Xeon).", "Together these used 4.7 vCPU-hours."]}}